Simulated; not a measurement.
{"formula": "BaSr2Sc2O6", "space_group": "I4/mmm", "property": "relaxed structure and formation energy", "method": {"name": "r²SCAN", "program": "dft", "known_error": "On oxides and halides in our tests, it missed measured formation enthalpies by 0.07 eV per atom and volumes by 1% on average. Its competing phases and elements may have used any of our builds. Put on one zero, their energies agreed within 0.13 meV per atom in nine of ten, but about one magnetic run in fifty ended in another state."}, "notes": ["A learned potential took the relaxation's first steps, and DFT finished it. No distortion of lower symmetry was looked for, except any that an order of spins or orbitals brings, so the crystal may be unstable against one.", "The hull is built from a list of measured and predicted phases of these elements, in the same method. Most of those were relaxed by a learned potential and then loosely by DFT, which in a few left the potential's cell as it was.", "In our tests the cohesive energies of 22 transition metals missed by 0.4 eV per atom on average, and a compound carries its elements' errors in proportion.", "A label such as O1 counts that element's sites, in the structure's order.", "The formation energy is relative to bcc Ba, fcc Sr (ferromagnetic in r²SCAN, unlike the real metal; the moments lower that metal by about 8 meV per Sr atom), hcp Sc (ferromagnetic in r²SCAN, unlike the real metal; the moments lower that metal by about 40 meV per Sc atom) and O₂ molecules.", "Our list of phases has no other structure of this formula, so none was compared.", "The gap in r²SCAN is typically 20 to 30% too narrow, by our tests."], "structure": {"cell": {"a": 4.098, "c": 20.676}, "sites": [["Ba", "2a", 0, 0, 0], ["Sr", "4e", 0, 0, 0.1824], ["Sc", "4e", 0, 0, 0.3924], ["O", "4e", 0, 0, 0.2989], ["O", "8g", 0, 0.5, 0.0895]], "relaxed_in": "r²SCAN", "before_relaxation": {"source": "a calculated one from the Open Quantum Materials Database", "space_group": "I4/mmm", "cell": {"a": 4.094, "c": 20.684}, "sites": [["Ba", "2a", 0, 0, 0], ["Sr", "4e", 0, 0, 0.1826], ["Sc", "4e", 0, 0, 0.3925], ["O", "4e", 0, 0, 0.2988], ["O", "8g", 0, 0.5, 0.0893]]}}, "values": {"formation_energy_eV_per_atom": -3.327, "energy_above_hull_meV_per_atom": 55, "cohesive_energy_eV_per_atom": 6.12, "band_gap_eV": 2.35, "gap_is_direct": true, "least_direct_gap_eV": 2.35, "density_g_per_cm3": 4.77, "volume_Å3_per_atom": 15.78, "magnetic_order": "none", "dimensions_of_bonding": 3, "is_polar": false, "nearest_neighbours_Å": {"Sc–O": 1.93, "Sr–O": 2.41, "Ba–O": 2.76}, "neighbours": {"Ba": "8 O at 2.76 Å [distorted BaO₈ cube]", "Sr": "9 O (1 at 2.41, 4 at 2.81 and 4 at 2.92 Å)", "Sc": "5 O (1 at 1.93 and 4 at 2.08 Å) [ScO₅ square pyramid]", "O1": "1 Sc at 1.93 Å and 5 Sr (1 at 2.41 and 4 at 2.92 Å)", "O2": "2 Sc at 2.08 Å (159° apart), 2 Ba at 2.76 Å and 2 Sr at 2.81 Å"}, "shortest_distances_of_other_pairs_Å": {"Sr–Sc": 3.29, "Ba–Sc": 3.65, "Ba–Sr": 3.77}, "lowest_mixture_of_other_formulas": [{"formula": "Ba3Sc4O9", "space_group": "R-3", "share_of_atoms": 0.485, "formation_energy_eV_per_atom": -3.522, "structure_is_by_analogy": true}, {"formula": "SrO", "space_group": "Fm-3m", "share_of_atoms": 0.303, "formation_energy_eV_per_atom": -2.976, "structure_is_from": "the Materials Project"}, {"formula": "SrSc2O4", "space_group": "Pnma", "share_of_atoms": 0.212, "formation_energy_eV_per_atom": -3.647, "structure_is_from": "the Materials Project"}], "energy_above_that_mixture_meV_per_atom": 55}, "notes_on_the_results": {"notes": ["Through its 8 O, Ba shares faces with 2 Sr, edges with 4 Ba and 8 Sc, and corners with 8 Sr. Through its 9 O, Sr shares faces with 1 Ba, 4 Sr and 4 Sc, edges with 4 Sr, and corners with 4 Ba, 4 Sr and 1 Sc. Through its 5 O, Sc shares faces with 4 Sr, edges with 4 Ba, and corners with 1 Sr and 4 Sc (Sc–O–Sc 159°).", "No moments survive from a start with parallel spins.", "The band gap is direct, at the zone-boundary point k = (0.5, 0.5, 0). Here k is in the reciprocal axes of the conventional cell."]}, "run_times": {"relaxation_and_ground_state": ["The learned potential PET-MAD, first guess at the structure, which DFT may not use (11 atoms): 17 s on 4 vCPUs (AMD EPYC).", "r²SCAN single point, 2 runs (11 atoms): 9 s (64 k-points, spin-polarised) and 9 s (243 k-points) on 4 vCPUs (AMD EPYC).", "r²SCAN relaxation (11 atoms, 64 k-points, 6 steps): 12 s on 4 vCPUs (AMD EPYC).", "r²SCAN single point with band energies, 2 runs (11 atoms, 64 k-points): 9 s (bands at 7 k-points) and 13 s (bands at 53 k-points) on 4 vCPUs (AMD EPYC).", "Together these used 4.6 vCPU-minutes."]}}